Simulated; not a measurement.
{"title": "SiCl₂(g) + H* → SiHCl₂*, at a surface C atom at a step's edge on H-covered 4H-SiC(0001) with bilayer steps", "sort": "insertion in a surface bond", "process": "epitaxy on 4H-SiC from the vapour, or its doping, pretreatment or contamination", "equation": "SiCl₂(g) + H* → SiHCl₂*", "surface": "H-covered 4H-SiC(0001) with bilayer steps: the face that ends in Si, with a strip of the top bilayer, four zigzag chains wide, that runs along ⟨11-20⟩ and repeats every eight. The slab is two atomic layers thinner between the strips. The site is at the edge that ends in atoms with one dangling bond each. At the other edge, a top atom of Si is bonded to the lower terrace, and one of C bears two H. The terraces are far narrower than an off-axis wafer's, and only one of the polytype's two sorts of bilayer is on top. Each dangling bond bears H. The site is a surface C atom at a step's edge. In the equation, * marks a group on the surface.", "molecules": ["dichlorosilylene"], "series": [{"series": "insertion in a surface bond, as the face changes (reaction: SiCl₂(g) + H* → SiHCl₂*; crystal: 4H-SiC; cover of the other sites: H)", "what_changes": "the face", "here": "(0001) with bilayer steps, at a surface C atom at a step's edge"}, {"series": "insertion in a surface bond, as the reaction changes (crystal: 4H-SiC; face: (0001) with bilayer steps; cover of the other sites: H; at a surface C atom at a step's edge)", "what_changes": "the reaction", "here": "SiCl₂(g) + H* → SiHCl₂*"}], "method": {"slab": "The slab has 6 atomic layers, and was built at the bulk's r²SCAN+rVV10 lattice constants. Its lowest two layers are held, as is the underside's ending of H. The top's reconstruction and cover were chosen, and weren't tested against others. For this record DFT relaxed all but the 96 held atoms of the slab's 224 (Si₈₀C₈₀H₆₄), in a periodic cell of 12.30 by 21.30 Å at 90° (2.62 nm²) that is 22.5 Å high.", "dft": "Plane-wave PAW DFT in our DFT code, with a cutoff of 510 eV (around which the plane waves fade out), the single k-point (0.25, 0.25), Gaussian smearing of 0.02 eV and a dipole correction. Each gas is one molecule in a box, at the same cutoff. Structures were converged on r²SCAN+rVV10's own forces, to 0.03 eV/Å unless a doubt says otherwise, by our optimiser, in which a learned potential only chooses the next point. Each energy is then a single point with a search for lower electronic states, magnetic ones included. The values in HSE06-D3(BJ), rev-vdW-DF2, RPBE and ωB97M-V are such single points on r²SCAN+rVV10's structures, and not those methods' own minima or saddles. RPBE has no dispersion term, so can put a state that dispersion binds, as it does a large adsorbed molecule, far too high.", "search": "Paths were searched with the potential PET-MAD (PET-MAD-S 1.6, learned from r²SCAN without spin), with D3(BJ) added. From 1 choice of reacting atoms it relaxed 103 poses with the bonds half made, tried to climb from 9 of them to saddles, and drove the bonds from 10 other starts, and found 14 paths, repeats included. 2 of the lowest paths were then tried in DFT. The record gives one that runs downhill from the gas if there is one, and otherwise the lowest, preferring those without side reactions. Each saddle has a negative curvature in DFT, and was followed down on both sides. A lower path, or another reaction altogether, may exist. Any barrier between the gas and the path's start wasn't searched for in DFT.", "clusters": "A value “on a cluster” is the slab's in ωB97M-V, plus the named method's less ωB97M-V's on CH10Cl2Si4, which is cut from each structure around the reacting atoms, with H on its 7 cut bonds. A gas is its own cluster. Those runs are our DFT code's, all-electron and scalar-relativistic, with the functionals in x2c-TZVPPall with added diffuse functions, and with no counterpoise correction. CCSD(T) is on restricted Hartree–Fock orbitals, with a frozen core and frozen natural orbitals, in x2c-TZVPPall, and MP2 adds the step to x2c-QZVPPall with diffuse functions, without extrapolating. Whatever the cluster leaves out, such as most of a molecule's binding by dispersion, stays the hybrid's. As a test of the cut, the change from r²SCAN+rVV10 to ωB97M-V in the barrier differs by 0.05 eV between cluster and slab, or 3% of that value.", "zero_point_terms": "They are harmonic, from the vibrations of 10 atoms at and around the reacting bonds, with all the others held. Each is for r²SCAN+rVV10's own states, and needn't suit a method whose value is between others.", "warnings": "The optimiser's points go through the program's interface for dynamics, which can warn of a trajectory's energy whenever the search jumps to an unrelated structure. A real change of electronic state at a given structure shows against its single point, and is then listed as a doubt."}, "known_errors": ["This sort of step hasn't been checked against measurements. Where 17 of our saddles' energies from the gas were set against experiments, mostly for small molecules on silicon and metals, r²SCAN+rVV10 was off by 0.38 eV on average (70% of their mean size), and too low in 16. On the same structures the error was 0.30 eV (55%) in rev-vdW-DF2, 0.28 eV (51%) in RPBE.", "In 94 random steps of this kind, a second search with two to four times the tries found a path more than 0.1 eV lower, or one with no barrier, in 6, where barriers averaged 1.0 eV. Six slower ones hadn't ended, and neither search can find a mechanism that wasn't among its routes.", "On our structures, mostly of non-metals, VASP's single points repeated 133 of r²SCAN+rVV10's barriers to 0.008 eV on average (1% of their mean size), and 159 reaction energies to 0.012 eV (1%). A finer k-mesh moved such values by under 0.01 eV on average (under 1%), and by 0.17 eV at most.", "Energies are electronic ones, extrapolated to no smearing, with no zero-point, thermal or entropy terms and no spin–orbit coupling. They hold for this slab and coverage, and the slab's size wasn't varied for this case."], "reacting_bonds": {"site_and_mechanism": "the Si atom enters the C–H bond", "bonds_to_form": ["Si225–C30", "Si225–H223"], "bonds_to_break": ["C30–H223"]}, "outcome": "One saddle was found on the path.", "values": [{"quantity": "barrier", "definition": "The energy of the saddle less that of the path's start.", "eV": {"r²SCAN+rVV10": 2.05, "CCSD(T) on a cluster": 2.31, "HSE06-D3(BJ)": 2.19, "rev-vdW-DF2": 2.12, "RPBE": 2.27, "ωB97M-V": 2.58}, "agreement": "The slab's 4 methods with dispersion span 0.53 eV, or 26% of r²SCAN+rVV10's value.", "zero_point_term_to_add_eV": {"r²SCAN+rVV10": -0.09}}, {"quantity": "saddle's energy from the gas", "definition": "The energy of the saddle less that of the reactants apart. It's negative where the saddle lies below the gas's level.", "eV": {"r²SCAN+rVV10": 1.63, "CCSD(T) on a cluster": 1.85, "HSE06-D3(BJ)": 1.55, "rev-vdW-DF2": 1.69, "RPBE": 2.47, "ωB97M-V": 2.11}, "agreement": "The slab's 4 methods with dispersion agree on the sign, and span 0.56 eV, or 34% of r²SCAN+rVV10's value. RPBE, without dispersion, has the same sign as r²SCAN+rVV10.", "zero_point_term_to_add_eV": {"r²SCAN+rVV10": -0.07}}, {"quantity": "reverse barrier", "definition": "The energy of the saddle less that of the path's end.", "eV": {"r²SCAN+rVV10": 2.98, "CCSD(T) on a cluster": 3.19, "HSE06-D3(BJ)": 3.08, "rev-vdW-DF2": 2.73, "RPBE": 2.64, "ωB97M-V": 3.36}, "agreement": "The slab's 4 methods with dispersion span 0.63 eV, or 21% of r²SCAN+rVV10's value.", "zero_point_term_to_add_eV": {"r²SCAN+rVV10": -0.1}}, {"quantity": "largest rise", "definition": "Each method's own largest rise from one state to a later one, between the reactants and the products, among the states that it calculated. In r²SCAN+rVV10 it's from the path's start to the saddle.", "eV": {"r²SCAN+rVV10": 2.05, "CCSD(T) on a cluster": 2.31, "HSE06-D3(BJ)": 2.19, "rev-vdW-DF2": 2.12, "RPBE": 2.47, "ωB97M-V": 2.58}, "agreement": "The slab's 4 methods with dispersion span 0.53 eV, or 26% of r²SCAN+rVV10's value.", "zero_point_term_to_add_eV": {"r²SCAN+rVV10": -0.09}}, {"quantity": "adsorption energy", "definition": "The energy of the path's start less that of the reactants apart. It's negative where the gas binds, before it reacts. Only places near the reacting sites were searched.", "eV": {"r²SCAN+rVV10": -0.42, "CCSD(T) on a cluster": -0.46, "HSE06-D3(BJ)": -0.64, "rev-vdW-DF2": -0.44, "RPBE": 0.21, "ωB97M-V": -0.47}, "agreement": "The slab's 4 methods with dispersion agree on the sign, and span 0.22 eV, or 52% of r²SCAN+rVV10's value. RPBE, without dispersion, has the opposite sign to r²SCAN+rVV10.", "zero_point_term_to_add_eV": {"r²SCAN+rVV10": 0.02}}, {"quantity": "reaction energy", "definition": "The energy of the path's end less that of the reactants apart. It's negative where the step releases energy. The product is the minimum in which this path ends, and may not be the lowest.", "eV": {"r²SCAN+rVV10": -1.35, "CCSD(T) on a cluster": -1.34, "HSE06-D3(BJ)": -1.53, "rev-vdW-DF2": -1.04, "RPBE": -0.17, "ωB97M-V": -1.25}, "agreement": "The slab's 4 methods with dispersion agree on the sign, and span 0.49 eV, or 36% of r²SCAN+rVV10's value. RPBE, without dispersion, has the same sign as r²SCAN+rVV10.", "zero_point_term_to_add_eV": {"r²SCAN+rVV10": 0.02}}], "rate_constants": {"about": "log₁₀ of rates in s⁻¹ over one saddle at one site, by harmonic transition-state theory. Each takes its method's energies, and r²SCAN+rVV10's quantum vibrations of the atoms that the zero-point terms cover, with those under 50 cm⁻¹ raised to that. The spread is that of the methods with dispersion. It isn't the whole error, since tunnelling, other paths, anharmonic motion and the other atoms' entropy are left out. None is given where a barrier is too low for the theory, or from a molecule that the method binds by under 3kT. They haven't been checked against measurements, and aren't rates of growth or etching.", "tables": [{"of": "From the gas over the saddle. It's for a free site and an ideal gas at 1 Torr, and holds while adsorbed molecules mostly desorb again. None is given where they would mostly fill the site.", "rates": [{"celsius": 1100, "log10_per_second": {"r²SCAN+rVV10": -3.9, "CCSD(T) on a cluster": -4.7, "HSE06-D3(BJ)": -3.7, "rev-vdW-DF2": -4.2, "RPBE": -7.0, "ωB97M-V": -5.7}, "spread_in_decades": 2.0}, {"celsius": 1350, "log10_per_second": {"r²SCAN+rVV10": -2.9, "CCSD(T) on a cluster": -3.6, "HSE06-D3(BJ)": -2.7, "rev-vdW-DF2": -3.1, "RPBE": -5.5, "ωB97M-V": -4.4}, "spread_in_decades": 1.7}, {"celsius": 1600, "log10_per_second": {"r²SCAN+rVV10": -2.1, "CCSD(T) on a cluster": -2.7, "HSE06-D3(BJ)": -1.9, "rev-vdW-DF2": -2.3, "RPBE": -4.4, "ωB97M-V": -3.4}, "spread_in_decades": 1.5}]}, {"of": "From the path's start over the saddle. The molecule can desorb instead, so this doesn't rank gases by how readily they react.", "rates": [{"celsius": 1100, "log10_per_second": {"r²SCAN+rVV10": 5.1, "CCSD(T) on a cluster": 4.1, "HSE06-D3(BJ)": 4.5, "rev-vdW-DF2": 4.8, "RPBE": null, "ωB97M-V": 3.1}, "spread_in_decades": 2.0}, {"celsius": 1350, "log10_per_second": {"r²SCAN+rVV10": null, "CCSD(T) on a cluster": 5.4, "HSE06-D3(BJ)": 5.7, "rev-vdW-DF2": null, "RPBE": null, "ωB97M-V": 4.5}}, {"celsius": 1600, "log10_per_second": {"r²SCAN+rVV10": null, "CCSD(T) on a cluster": null, "HSE06-D3(BJ)": 6.6, "rev-vdW-DF2": null, "RPBE": null, "ωB97M-V": null}}]}, {"of": "Backwards from the path's end over the saddle.", "rates": [{"celsius": 1100, "log10_per_second": {"r²SCAN+rVV10": 3.5, "CCSD(T) on a cluster": 2.7, "HSE06-D3(BJ)": 3.1, "rev-vdW-DF2": 4.4, "RPBE": 4.7, "ωB97M-V": 2.1}, "spread_in_decades": 2.3}, {"celsius": 1350, "log10_per_second": {"r²SCAN+rVV10": 5.2, "CCSD(T) on a cluster": 4.5, "HSE06-D3(BJ)": 4.9, "rev-vdW-DF2": 5.9, "RPBE": 6.2, "ωB97M-V": 4.0}, "spread_in_decades": 1.9}, {"celsius": 1600, "log10_per_second": {"r²SCAN+rVV10": 6.4, "CCSD(T) on a cluster": 5.8, "HSE06-D3(BJ)": 6.1, "rev-vdW-DF2": 7.1, "RPBE": 7.3, "ωB97M-V": 5.4}, "spread_in_decades": 1.7}]}]}, "states": {"about": "All of these are r²SCAN+rVV10's, unless a key names another method. An atom's number is its place in the cell, and a bonded neighbour is any atom within about 1.3 times the sum of the covalent radii, which at a saddle can be a mere contact. Energies count from the surface before the step, with any arriving gas far away. An imaginary wavenumber is from DFT's curvature along a direction that the optimiser's model gave, so its size is a lower limit. Stiff vibrations are the harmonic ones above 1300 cm⁻¹, of the atoms around the reacting bonds alone. Bader's charges are left out where their basins were doubtful, and on a slab with covalent bonds between like atoms, where their signs can mislead. Löwdin's are on another scale, and are too positive by the electrons that their orbitals miss, as their mean shows. A slab's gap and edges are those of the whole thin slab at its k-points, surface states and underside included, so they aren't the material's own. Those points omit Γ, so they can overstate even the slab's gap, and serve only to compare states. Where a molecule has no bound empty level, its LUMO is a state of its box. The dipole is the whole cell's, and is positive where its positive end is on top.", "in_order": [{"state": "the surface before the step", "is": "a minimum", "lengths_Å": {"C30–H223": 1.1}, "stiff_vibrations_per_cm": [2171, 2179, 3015], "bonded_neighbours_Å": {"C30": "H223 1.10, Si15 1.87, Si14 1.87, Si46 1.88", "H223": "C30 1.10"}, "loewdin_charges_e": {"C30": -0.95, "H223": 0.21, "mean of all atoms": 0.04}, "gap_eV": {"r²SCAN+rVV10": 3.36, "HSE06-D3(BJ)": 3.98}, "band_edges_from_the_vacuum_eV": {"r²SCAN+rVV10": {"highest_filled": -5.94, "lowest_empty": -2.58}, "HSE06-D3(BJ)": {"highest_filled": -6.33, "lowest_empty": -2.34}}, "dipole_e_Å": -2.38}, {"state": "the arriving gas", "is": "a molecule of SiCl₂", "bonded_neighbours_Å": {"Si225": "Cl226 2.08, Cl227 2.08"}, "loewdin_charges_e": {"Si225": 0.6, "mean of all atoms": 0.06}, "homo_lumo_gap_eV": {"r²SCAN+rVV10": 3.3, "HSE06-D3(BJ)": 4.12}}, {"state": "the path's start", "is": "a minimum", "energy_eV": -0.42, "lengths_Å": {"Si225–C30": 4.57, "Si225–H223": 3.56, "C30–H223": 1.1}, "stiff_vibrations_per_cm": [2178, 2186, 3023], "bonded_neighbours_Å": {"C30": "H223 1.10, Si46 1.87, Si15 1.87, Si14 1.87", "H223": "C30 1.10", "Si225": "Cl226 2.10, Cl227 2.10"}, "loewdin_charges_e": {"C30": -0.95, "H223": 0.2, "Si225": 0.56, "mean of all atoms": 0.04}, "gap_eV": {"r²SCAN+rVV10": 2.46, "HSE06-D3(BJ)": 3.16}, "dipole_e_Å": -2.52}, {"state": "the saddle", "is": "a saddle", "energy_eV": 1.63, "lengths_Å": {"Si225–C30": 2.61, "Si225–H223": 1.47, "C30–H223": 1.87}, "angles_deg": {"H223–C30–Si225": 33, "C30–H223–Si225": 102}, "imaginary_wavenumber_per_cm": 1094, "stiff_vibrations_per_cm": [2183, 2189, 2257], "bonded_neighbours_Å": {"C30": "Si14 1.87, Si15 1.87, Si46 1.90", "H223": "Si225 1.47", "Si225": "H223 1.47, Cl226 2.03, Cl227 2.03"}, "loewdin_charges_e": {"C30": -0.92, "H223": 0.04, "Si225": 0.77, "mean of all atoms": 0.04}, "gap_eV": {"r²SCAN+rVV10": 2.47, "HSE06-D3(BJ)": 3.01}, "dipole_e_Å": -2.3}, {"state": "the path's end", "is": "a minimum", "energy_eV": -1.35, "lengths_Å": {"Si225–C30": 1.9, "Si225–H223": 1.46, "C30–H223": 2.9}, "stiff_vibrations_per_cm": [2210, 2216, 2354], "bonded_neighbours_Å": {"C30": "Si225 1.90, Si15 1.92, Si14 1.92, Si46 1.96", "H223": "Si225 1.46", "Si225": "H223 1.46, C30 1.90, Cl227 2.07, Cl226 2.07"}, "loewdin_charges_e": {"C30": -1.0, "H223": -0.1, "Si225": 1.02, "mean of all atoms": 0.04}, "gap_eV": {"r²SCAN+rVV10": 3.36, "HSE06-D3(BJ)": 3.98}, "dipole_e_Å": -2.61}]}, "structures": {"about": "Positions in Å of the reacting groups and the atoms that hold them, with the vacuum along +z. The slab is periodic in its plane, so two bonded atoms may be printed a cell apart. The minima and saddles are r²SCAN+rVV10's.", "the path's start": "Si14 3.07 8.77 12.75; Si15 6.15 8.77 12.75; C30 4.61 9.63 12.11; Si46 4.62 9.74 10.24; H223 4.62 10.65 12.54; Si225 3.07 13.56 13.89; Cl226 4.76 12.46 14.50; Cl227 1.53 12.30 14.58", "the saddle": "Si14 3.08 8.76 12.76; Si15 6.15 8.76 12.76; C30 4.61 9.66 12.19; Si46 4.61 9.76 10.29; H223 4.61 11.51 12.38; Si225 4.61 11.68 13.84; Cl226 6.27 11.39 14.96; Cl227 2.95 11.39 14.96", "the path's end": "Si14 3.06 8.74 12.78; Si15 6.16 8.74 12.78; C30 4.61 9.74 12.26; Si46 4.61 9.79 10.30; H223 4.61 12.60 12.71; Si225 4.61 11.30 13.35; Cl226 6.24 11.42 14.62; Cl227 2.99 11.42 14.62"}, "run_times": ["relaxations with the learned potential PET-MAD and D3(BJ) (224 atoms): 48 s on 8 vCPUs (AMD EPYC).", "search for the step's paths with the learned potential PET-MAD and D3(BJ) (227 atoms): 1,920 s on 16 vCPUs (AMD EPYC).", "r²SCAN+rVV10 relaxation in our DFT code, with the learned potential PET-MAD choosing the steps, 4 runs (224 to 227 atoms): 59 to 179 s each on 16 vCPUs (AMD EPYC).", "r²SCAN+rVV10 single point in our DFT code, with a search for lower electronic states, 7 runs (224 to 227 atoms): 127 to 369 s each on 16 vCPUs (AMD EPYC, Intel Xeon).", "r²SCAN+rVV10 relaxation of a molecule in our DFT code, with the learned potential PET-MAD choosing the steps (3 atoms): 15 s on 8 vCPUs (AMD EPYC).", "r²SCAN+rVV10 single point of a molecule in our DFT code, with a search for lower electronic states (3 atoms): 24 s on 8 vCPUs (AMD EPYC).", "r²SCAN+rVV10 search for saddles and their ends in our DFT code, with the learned potential PET-MAD choosing the steps (227 atoms): 1,077 s on 16 vCPUs (AMD EPYC).", "rev-vdW-DF2 single point of a molecule in our DFT code, with a search for lower electronic states (3 atoms): 11 s on 8 vCPUs (AMD EPYC).", "RPBE single point of a molecule in our DFT code, with a search for lower electronic states (3 atoms): 6 s on 8 vCPUs (AMD EPYC).", "HSE06-D3(BJ) single point of a molecule in our DFT code, with a search for lower electronic states (3 atoms): 16 s on 8 vCPUs (AMD EPYC).", "ωB97M-V single point of a molecule in our DFT code, with a search for lower electronic states (3 atoms): 31 s on 8 vCPUs (AMD EPYC).", "rev-vdW-DF2 single point in our DFT code, with a search for lower electronic states (224 atoms): 98 s on 16 vCPUs (AMD EPYC).", "RPBE single point in our DFT code, with a search for lower electronic states (224 atoms): 62 s on 16 vCPUs (AMD EPYC).", "HSE06-D3(BJ) single point in our DFT code, with a search for lower electronic states (224 atoms): 30 s on one H200.", "ωB97M-V single point in our DFT code, with a search for lower electronic states (224 atoms): 82 s on one H200.", "rev-vdW-DF2 single points on 3 structures in our DFT code, with a search for lower electronic states (227 atoms): 366 s on 16 vCPUs (AMD EPYC).", "RPBE single points on 3 structures in our DFT code, with a search for lower electronic states (227 atoms): 393 s on 16 vCPUs (AMD EPYC).", "HSE06-D3(BJ) single points on 3 structures in our DFT code, with a search for lower electronic states (227 atoms): 91 s on one H200.", "ωB97M-V single points on 3 structures in our DFT code, with a search for lower electronic states (227 atoms): 236 s on one H200.", "r²SCAN+rVV10 force constants by finite differences in our DFT code, 4 runs (224 to 227 atoms): 519 to 1,528 s each on 16 vCPUs (AMD EPYC).", "r²SCAN+rVV10 force constants by finite differences in our DFT code (3 atoms): 42 s on 8 vCPUs (AMD EPYC).", "single points of a molecule or a capped cluster in HSE06-D3(BJ), ωB97M-V, r²SCAN+rVV10, in a triple-zeta basis, in our DFT code, 5 runs (3 to 17 atoms): 6 to 17 s each on 8 vCPUs (AMD EPYC).", "CCSD(T) of a molecule or a capped cluster in a triple-zeta basis, with MP2 in a quadruple-zeta one, in our DFT code, 2 runs (3 to 14 atoms): 19 to 58 s each on 8 vCPUs (AMD EPYC, Intel Xeon).", "CCSD(T) of a molecule or a capped cluster in a triple-zeta basis, with MP2 in a quadruple-zeta one, in our DFT code, 3 runs (17 atoms): 61 to 73 s each on 16 vCPUs (AMD EPYC)."]}